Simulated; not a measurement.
{"formula": "CaLa2Se4", "space_group": "I-42d", "property": "effective masses", "method": {"name": "r²SCAN+rVV10 without spin–orbit coupling or phonons, as the bare bands' conductivity masses, averaged over each edge's carriers at 300 K", "program": "The DFT code and BoltzTraP2 26.3.1", "known_error": "In our tests against HSE06 with spin–orbit coupling, r²SCAN's mean masses were 8% off for the electrons of 12 semiconductors and 13% off for the holes of nine, which were mostly too light."}, "notes": ["A carrier's mass is the harmonic mean over directions.", "The distance to the next band is the least at one k-point, among the states within 0.1 eV of the edge.", "Spin–orbit coupling splits a degenerate valence top, and can make the holes' density-of-states mass lighter.", "Coordinates of k are in the reciprocal axes of the conventional cell.", "The remaining notes are on the crystal's structure and ground state.", "The gap in r²SCAN+rVV10 is typically 20 to 30% too narrow, by our tests."], "caution": "Some of these results are doubtful; see the notes after them.", "structure": {"cell": {"a": 8.986, "c": 9.066}, "sites": [["Ca", "4a", 0, 0, 0], ["La", "8d", 0.3713, 0.25, 0.125], ["Se", "16e", 0.073, 0.18, 0.3025]], "relaxed_in": "r²SCAN+rVV10", "starting_structure": "a calculated one, made by putting other elements into a structure from the Materials Project or the Crystallography Open Database and relaxing it with the learned potential PET-OMat"}, "values": {"electron_mass_mₑ": 0.74, "electron_masses_by_direction_mₑ": {"in the ab plane": 0.85, "along c": 0.59}, "electron_density_of_states_mass_mₑ": 0.68, "effective_density_of_conduction_states_at_300_K_per_cm3": 1.4e+19, "conduction_bottom_at": "Γ", "distance_to_the_next_conduction_band_eV": 0.04, "hole_mass_mₑ": 0.86, "hole_masses_by_direction_mₑ": {"in the ab plane": 0.76, "along c": 1.2}, "hole_density_of_states_mass_mₑ": 2.0, "effective_density_of_valence_states_at_300_K_per_cm3": 6.9e+19, "valence_top_at": "zone-boundary point k = (0, 0, 1)", "distance_to_the_next_valence_band_eV": 0.0}, "ground_state": {"method": "r²SCAN+rVV10", "program": "dft", "energy_above_hull_meV_per_atom": 6, "magnetic_order": "none"}, "notes_on_the_results": {"notes": ["Two bands meet at the valence top.", "With spin–orbit coupling the valence top is at Γ, so the holes' masses may differ from these."]}, "run_times": {"this_property": ["r²SCAN+rVV10 single point with band energies, 6 runs (14 atoms, 3×3×3 k-mesh): from 18 s (bands at 27 k-points) to 71 s (bands at 320 k-points) on 16 vCPUs, summing to 4.8 min.", "BoltzTraP2, band interpolation and Boltzmann transport (14 atoms, 9 bands, 575 irreducible k-points): 12 s on 4 vCPUs (Intel Xeon).", "Together these used 78 vCPU-minutes."]}}